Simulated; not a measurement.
{"formula": "Cu3PdCl8", "space_group": "C2/m", "property": "magnetic ground state among collinear orders", "method": {"name": "r²SCAN+rVV10", "program": "dft", "known_error": "On insulators without a U in our tests, it told rightly whether a magnet has a net moment or is an antiferromagnet in 124 of 135, missed measured ordered moments by 0.4 μB on average, and gave an order to 9 of 22 that really have none. Its competing phases and elements may have used any of our builds. Put on one zero, their energies agreed within 0.13 meV per atom in nine of ten, but about one magnetic run in fifty ended in another state."}, "notes": ["The moments are spins alone, and a site's is that within a sphere whose radius is about 0.4 of its atom's shortest bond.", "A label such as Cu1 counts that element's sites, in the structure's order.", "r²SCAN binds monovalent Cu in halides too weakly against divalent Cu and the metal, by 0.3 to 0.5 eV for each Cu atom in our tests against measurement. So it makes the real CuCl, CuBr and CuI unstable, and halides with less Cu too stable.", "Without a U, the gap in r²SCAN+rVV10 of a compound with moments on an open d shell can be several times too narrow."], "caution": "Some of these results are doubtful; see the notes after them.", "values": {"magnetic_order": "antiferromagnetic", "kind_of_order_is_decided_in_this_method": true, "net_moment_μB_per_formula_unit": 0.0, "site_moments_μB": {"Cu1": [0.58, -0.58], "Cu2": [0.56, -0.56], "Cl1": [0.16, -0.16, 0.0], "Cl2": [0.16, -0.16, 0.0], "Cl3": [0.08, -0.08]}, "list_of_orders": [{"order": "the ground state's order (spins opposed in half of the Cu2–Cu2 pairs at 3.31 Å, 3/4 of the Cu1–Cu2 pairs at 3.86 Å and 1/4 at 5.95 Å)", "energy_meV_per_magnetic_atom": -13.8}, {"order": "spins opposed in half of the Cu2–Cu2 pairs at 3.31 Å, 1/4 of the Cu1–Cu2 pairs at 3.86 Å and 1/4 at 5.95 Å", "energy_meV_per_magnetic_atom": -9.6}, {"order": "spins opposed in none of the Cu2–Cu2 pairs at 3.31 Å, all of the Cu1–Cu2 pairs at 3.86 Å and none at 5.95 Å", "energy_meV_per_magnetic_atom": -4.2}, {"order": "parallel spins", "energy_meV_per_magnetic_atom": 0}, {"order": "spins opposed in all of the Cu2–Cu2 pairs at 3.31 Å, half of the Cu1–Cu2 pairs at 3.86 Å and half at 5.95 Å", "energy_meV_per_magnetic_atom": 7.8}]}, "structure": {"cell": {"a": 13.305, "b": 6.611, "c": 6.728, "beta": 117.06}, "sites": [["Cu", "2a", 0, 0, 0], ["Cu", "4f", 0.25, 0.25, 0.5], ["Pd", "2b", 0, 0.5, 0], ["Cl", "4i", 0.2296, 0, 0.7094], ["Cl", "4i", 0.2532, 0, 0.2685], ["Cl", "8j", -0.0028, 0.2469, 0.233]], "relaxed_in": "r²SCAN+rVV10", "starting_structure": "a calculated one from the Alexandria database"}, "ground_state": {"method": "r²SCAN+rVV10", "program": "dft", "energy_above_hull_meV_per_atom": 15}, "notes_on_the_results": {"notes": ["By their coarse meshes of k-points, the list's energies can be several meV off.", "Spins are opposed in half of the Cu2–Cu2 pairs at 3.31 Å and in 3/4 of the Cu1–Cu2 pairs at 3.86 Å. The spins form (111) layers 1.9 Å apart, two up and two down.", "This is the lowest state found from 18 collinear starts. The list's distances and energies, per Cu, are from rougher runs with fewer k-points, on the structure relaxed from parallel spins. With the two compared states relaxed and with the full k-points, this state lies 14.7 meV per Cu below parallel spins. The list leaves out further states, from −4.2 up.", "In its magnetic order, a distortion shifts atoms by up to 0.01 Å, which is averaged out in the structure that is given."]}}